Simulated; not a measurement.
{"formula": "Sr2Ir", "space_group": "Fm-3m", "property": "relaxed structure and formation energy", "method": {"name": "r²SCAN", "program": "our DFT code", "known_error": "On alloys and other crystals with few anions or none in our tests, it missed measured formation enthalpies by 0.05 eV per atom and volumes by 1.5% on average. Its competing phases and elements may have used one too. Put on one zero, their energies agreed within 0.13 meV per atom in nine of ten, but about one magnetic run in fifty ended in another state."}, "notes": ["A learned potential took the relaxation's first steps, and DFT finished it. No distortion of lower symmetry was looked for, except any that an order of spins or orbitals brings, so the crystal may be unstable against one.", "The values with spin–orbit coupling rest on a further run, with no atom moved. All the others leave it out. In our tests on six compounds, our DFT code and VASP differed by 0.01 eV per atom on average in the coupling's effect on the formation energy.", "The hull is built from a list of measured and predicted phases of these elements, in the same method. Most of those were relaxed by a learned potential and then loosely by DFT, which in a few left the potential's cell as it was.", "In our tests the cohesive energies of 22 transition metals missed by 0.4 eV per atom on average, and a compound carries its elements' errors in proportion.", "The states at the Fermi level are averaged over about 0.1 eV.", "The formation energy is relative to fcc Sr (ferromagnetic in r²SCAN, unlike the real metal; the moments lower it by about 8 meV per atom) and fcc Ir.", "Our list of phases has no other structure of this formula, so none was compared."], "structure": {"cell": {"a": 7.212}, "sites": [["Sr", "8c", 0.25, 0.25, 0.25], ["Ir", "4a", 0, 0, 0]], "relaxed_in": "r²SCAN", "before_relaxation": {"source": "a calculated one from the Materials Project", "space_group": "Fm-3m", "cell": {"a": 7.224}, "sites": [["Sr", "8c", 0.25, 0.25, 0.25], ["Ir", "4a", 0, 0, 0]]}}, "values": {"formation_energy_eV_per_atom": -0.11, "energy_above_hull_meV_per_atom": 156, "cohesive_energy_eV_per_atom": 3.68, "band_gap_eV": 0.0, "states_at_fermi_level_per_eV_per_atom": 1.02, "unenhanced_sommerfeld_coefficient_mJ_per_K2_per_mol_of_atoms": 2.41, "density_g_per_cm3": 6.51, "volume_Å3_per_atom": 31.26, "magnetic_order": "none", "formation_energy_with_spin_orbit_eV_per_atom": -0.065, "band_gap_with_spin_orbit_eV": 0.0, "states_at_fermi_level_with_spin_orbit_per_eV_per_atom": 1.07, "dimensions_of_bonding": 3, "is_polar": false, "nearest_neighbours_Å": {"Sr–Ir": 3.12}, "neighbours": {"Sr": "4 Ir at 3.12 Å and 6 Sr at 3.61 Å", "Ir": "8 Sr at 3.12 Å [cube]"}, "lowest_mixture_of_other_formulas": [{"formula": "SrIr", "space_group": "P6_3/mmc", "share_of_atoms": 0.533, "formation_energy_eV_per_atom": -0.361, "structure_is_by_analogy": true}, {"formula": "Sr6Ir", "space_group": "Pnma", "share_of_atoms": 0.467, "formation_energy_eV_per_atom": -0.158, "structure_is_from": "Alexandria"}], "energy_above_that_mixture_meV_per_atom": 156}, "notes_on_the_results": {"notes": ["The relaxed crystal is itself among the listed phases, one from the Materials Project, and the Materials Project or the COD lists a sample in its space group.", "No lower state came from starting with parallel or opposed spins. The first, coarse run had moments, which died in the relaxation."]}, "run_times": {"relaxation_and_ground_state": ["Our DFT code, r²SCAN single point, 12 runs: from 2 s (3 atoms, 432 k-points, light settings) to 24 s (6 atoms, 256 k-points, spin-polarised, light settings) on 4 vCPUs (AMD EPYC), summing to 77 s.", "Our DFT code, r²SCAN relaxation, 3 runs (3 atoms, 4 steps): from 7 s (432 k-points, spin-polarised) to 10 s (13×13×13 k-mesh) on 4 vCPUs (AMD EPYC), summing to 26 s.", "Our DFT code, r²SCAN single point with band energies (3 atoms, 8×8×8 k-mesh, bands at 96 k-points): 6 s on 4 vCPUs (AMD EPYC).", "Our DFT code, r²SCAN single point with density of states (3 atoms, 11×11×11 k-mesh): 6 s on 4 vCPUs (AMD EPYC).", "Our DFT code, r²SCAN+SOC single point with density of states (3 atoms, 11×11×11 k-mesh): 6 s on 16 vCPUs (AMD EPYC).", "Together these used 9.3 vCPU-minutes."]}}